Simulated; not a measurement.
{"formula": "LaInO3", "space_group": "P2_1/m", "property": "relaxed structure and formation energy", "method": {"name": "r²SCAN", "program": "dft", "known_error": "On oxides and halides in our tests, it missed measured formation enthalpies by 0.07 eV per atom and volumes by 1% on average. Its competing phases and elements may have used any of our builds. Put on one zero, their energies agreed within 0.13 meV per atom in nine of ten, but about one magnetic run in fifty ended in another state."}, "notes": ["A learned potential took the relaxation's first steps, and DFT finished it. No distortion of lower symmetry was looked for, except any that an order of spins or orbitals brings, so the crystal may be unstable against one.", "The hull is built from a list of measured and predicted phases of these elements, in the same method. Most of those were relaxed by a learned potential and then loosely by DFT, which in a few left the potential's cell as it was.", "A label such as O1 counts that element's sites, in the structure's order.", "The formation energy is relative to double hcp La, tetragonal In and O₂ molecules.", "The gap in r²SCAN is typically 20 to 30% too narrow, by our tests."], "structure": {"cell": {"a": 6.135, "b": 4.114, "c": 6.7, "beta": 105.23}, "sites": [["La", "2e", 0.0231, 0.25, 0.2475], ["In", "2e", 0.4919, 0.25, 0.6941], ["O", "2e", 0.1468, 0.25, 0.6531], ["O", "2e", 0.4504, 0.25, 0.3567], ["O", "2e", 0.8125, 0.25, 0.9005]], "relaxed_in": "r²SCAN", "before_relaxation": {"source": "a calculated one from the Alexandria database", "space_group": "P2_1/m", "cell": {"a": 6.229, "b": 4.122, "c": 6.806, "beta": 106.13}, "sites": [["La", "2e", 0.02, 0.25, 0.2456], ["In", "2e", 0.4928, 0.25, 0.6947], ["O", "2e", 0.1491, 0.25, 0.6572], ["O", "2e", 0.4401, 0.25, 0.3568], ["O", "2e", 0.817, 0.25, 0.9007]]}}, "values": {"formation_energy_eV_per_atom": -2.716, "energy_above_hull_meV_per_atom": 82, "cohesive_energy_eV_per_atom": 5.69, "band_gap_eV": 2.9, "gap_is_direct": false, "least_direct_gap_eV": 3.23, "density_g_per_cm3": 6.14, "volume_Å3_per_atom": 16.31, "magnetic_order": "none", "dimensions_of_bonding": 3, "is_polar": false, "nearest_neighbours_Å": {"In–O": 2.06, "La–O": 2.34}, "neighbours": {"La": "7 O at 2.34 to 2.62 Å", "In": "5 O at 2.06 to 2.21 Å", "O1": "1 In at 2.06 Å and 3 La (2 at 2.47 and 1 at 2.62 Å)", "O2": "3 In (2 at 2.13 and 1 at 2.21 Å) and 1 La at 2.53 Å", "O3": "1 In at 2.09 Å and 3 La (1 at 2.34 and 2 at 2.60 Å)"}, "shortest_distances_of_other_pairs_Å": {"In–In": 3.34, "La–In": 3.55, "La–La": 3.85}, "lowest_mixture_of_other_formulas": [{"formula": "In2O3", "space_group": "Ia-3", "share_of_atoms": 0.5, "formation_energy_eV_per_atom": -1.851, "structure_is_from": "the Materials Project"}, {"formula": "La2O3", "space_group": "P-3m1", "share_of_atoms": 0.5, "formation_energy_eV_per_atom": -3.683, "structure_is_from": "the Materials Project"}], "energy_above_that_mixture_meV_per_atom": 51}, "measured": ["Measured on LaInO3 (Pnma): volume 13.97 Å³/atom (295 K, diffraction)."], "notes_on_the_results": {"notes": ["Through its 7 O, La shares edges with 6 La and 3 In, and corners with 3 In. Through its 5 O, In shares edges with 3 La and 2 In, and corners with 3 La and 2 In (In–O–In 150°).", "The crystal lies 82 meV per atom above another structure of this formula, a measured one (COD 2013696) in space group Pnma. That structure has a formation energy of −2.798 eV per atom and 14.1 Å³ per atom, and is listed with 20 atoms in its primitive cell. On its own mesh of k-points, that structure's gap is 3.5 eV in r²SCAN.", "No moments survive from a start with parallel spins.", "The band gap is indirect, from a point near k = (0, 0.42, 0) to Γ. The least direct gap lies at Γ. Here k is in the reciprocal axes of the conventional cell."]}, "run_times": {"relaxation_and_ground_state": ["The learned potential PET-MAD, first guess at the structure, which DFT may not use (10 atoms): 13 s on 4 vCPUs (AMD EPYC).", "r²SCAN single point, 2 runs (10 atoms): 10 s (54 k-points, spin-polarised) and 17 s (240 k-points) on 4 vCPUs (AMD EPYC).", "r²SCAN relaxation (10 atoms, 54 k-points, 5 steps): 15 s on 4 vCPUs (AMD EPYC).", "r²SCAN single point with band energies (10 atoms, 54 k-points, bands at 136 k-points): 9 s on 16 vCPUs (AMD EPYC).", "r²SCAN single point with band energies, 2 runs (10 atoms, 54 k-points): 10 s (bands at 17 k-points) and 11 s (bands at 41 k-points) on 4 vCPUs (AMD EPYC).", "Together these used 7.5 vCPU-minutes."]}}